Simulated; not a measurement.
{"series": "C on In in InAlP₂", "what_changes": "the dopant's concentration, and with it the shape of its ordered array", "about": "These values are gathered from the members' own records, and the series may have further members that aren't given here. A pair of members is compared in the methods that have both. The methods disagree on it if two put it in opposite orders, each by more than any stated margin, and it's otherwise too close to tell if one is within that margin. Signs are counted likewise. A percentage is null where the mean size is within the margin. Agreement between methods doesn't show that they're right.", "quantities": [{"quantity": "free electrons for each dopant, with holes negative", "methods_and_checks": ["Plane-wave PAW calculations in VASP 6.6.1 (our patched build) of ordered supercells with the undoped lattice, on r²SCAN's structures (with rVV10 in a layered host), with no spin–orbit coupling. Our own script unfolds their bands onto the host's."], "members": [{"member": "3.12% of the In sites (3.4×10²⁰ cm⁻³)", "note": "It lowers its site's symmetry to the point group m. Another site or form lies close, and the other methods might prefer it. In r²SCAN, TASK and LAK it has a moment. In LAK a band edge isn't well defined. In r²SCAN and TASK other states lie between the host's edges, so the cell's own gap is narrower. In TASK the conduction edge is another state than in the other methods.", "r²SCAN": 0.0, "TASK": 0.0, "LAK": 0.0}, {"member": "6.25% of the In sites (6.8×10²⁰ cm⁻³)", "note": "It lowers its site's symmetry to the point group m. Another site or form lies close, and the other methods might prefer it. In r²SCAN, TASK and LAK it has a moment. In TASK a band edge isn't well defined. In r²SCAN and LAK other states lie between the host's edges, so the cell's own gap is narrower. In TASK the conduction edge is another state than in the other methods.", "r²SCAN": 0.0, "TASK": 0.0, "LAK": 0.0}, {"member": "12.5% of the In sites (1.4×10²¹ cm⁻³)", "note": "It lowers its site's symmetry to the point group m. Another site or form lies close, and the other methods might prefer it. In HSE06, r²SCAN, TASK and LAK it has a moment. In HSE06, r²SCAN, TASK and LAK a band edge isn't well defined. In TASK the conduction edge is another state than in the other methods.", "HSE06": 0.0, "r²SCAN": 0.0, "TASK": 0.0, "LAK": 0.0}], "agreement": {"margin": 0.15, "all methods": {"on_each_member's_sign": {"agree": 0, "disagree": 0, "too_close_to_tell": 3}, "on_each_pair's_order": {"agree": 0, "disagree": 0, "too_close_to_tell": 3}}, "TASK against r²SCAN": {"on_each_member's_sign": {"agree": 0, "disagree": 0, "too_close_to_tell": 3}, "on_each_pair's_order": {"agree": 0, "disagree": 0, "too_close_to_tell": 3}, "mean_difference": 0.0, "mean_absolute_difference_as_percent_of_the_mean_size": null, "mean_absolute_difference_in_changes_between_members_as_percent_of_their_mean_size": null}, "LAK against r²SCAN": {"on_each_member's_sign": {"agree": 0, "disagree": 0, "too_close_to_tell": 3}, "on_each_pair's_order": {"agree": 0, "disagree": 0, "too_close_to_tell": 3}, "mean_difference": 0.0, "mean_absolute_difference_as_percent_of_the_mean_size": null, "mean_absolute_difference_in_changes_between_members_as_percent_of_their_mean_size": null}}}, {"quantity": "the gap between the cell's own filled and empty bands, at the undoped lattice, in eV", "methods_and_checks": ["Plane-wave PAW calculations in VASP 6.6.1 (our patched build) of ordered supercells with the undoped lattice, on r²SCAN's structures (with rVV10 in a layered host), with no spin–orbit coupling. Our own script unfolds their bands onto the host's. It's over the k-points that were run, and counts the dopant's own bands. It's negative where they overlap, and isn't given where the carriers are clearly free or a band is partly filled. "], "members": [{"member": "3.12% of the In sites (3.4×10²⁰ cm⁻³)", "note": "It lowers its site's symmetry to the point group m. Another site or form lies close, and the other methods might prefer it. In r²SCAN, TASK and LAK it has a moment. In LAK a band edge isn't well defined. In r²SCAN and TASK other states lie between the host's edges, so the cell's own gap is narrower. In TASK the conduction edge is another state than in the other methods.", "r²SCAN": 0.963, "TASK": 1.065, "LAK": 1.083}, {"member": "6.25% of the In sites (6.8×10²⁰ cm⁻³)", "note": "It lowers its site's symmetry to the point group m. Another site or form lies close, and the other methods might prefer it. In r²SCAN, TASK and LAK it has a moment. In TASK a band edge isn't well defined. In r²SCAN and LAK other states lie between the host's edges, so the cell's own gap is narrower. In TASK the conduction edge is another state than in the other methods.", "r²SCAN": 0.979, "TASK": 1.056, "LAK": 1.098}, {"member": "12.5% of the In sites (1.4×10²¹ cm⁻³)", "note": "It lowers its site's symmetry to the point group m. Another site or form lies close, and the other methods might prefer it. In HSE06, r²SCAN, TASK and LAK it has a moment. In HSE06, r²SCAN, TASK and LAK a band edge isn't well defined. In TASK the conduction edge is another state than in the other methods.", "HSE06": 0.989, "r²SCAN": 0.597, "TASK": 0.768, "LAK": 0.753}], "agreement": {"margin": 0.01, "all methods": {"on_each_member's_sign": {"agree": 3, "disagree": 0}, "on_each_pair's_order": {"agree": 2, "disagree": 0, "too_close_to_tell": 1}}, "TASK against r²SCAN": {"on_each_member's_sign": {"agree": 3, "disagree": 0}, "on_each_pair's_order": {"agree": 2, "disagree": 0, "too_close_to_tell": 1}, "mean_difference": 0.117, "mean_absolute_difference_as_percent_of_the_mean_size": 13.8, "mean_absolute_difference_in_changes_between_members_as_percent_of_their_mean_size": 24.6}, "LAK against r²SCAN": {"on_each_member's_sign": {"agree": 3, "disagree": 0}, "on_each_pair's_order": {"agree": 3, "disagree": 0}, "mean_difference": 0.132, "mean_absolute_difference_as_percent_of_the_mean_size": 15.6, "mean_absolute_difference_in_changes_between_members_as_percent_of_their_mean_size": 9.7}}}, {"quantity": "the change in the gap between the host's band edges, at the undoped lattice, in eV", "methods_and_checks": ["Plane-wave PAW calculations in VASP 6.6.1 (our patched build) of ordered supercells with the undoped lattice, on r²SCAN's structures (with rVV10 in a layered host), with no spin–orbit coupling. Our own script unfolds their bands onto the host's. None of these functionals has the carriers' dynamical screening, which narrows a real doped crystal's gap, and only the hybrid has part of their exchange. The gap's narrowing by carriers missed our check: for Si in β-Ga₂O₃ and Zn in GaAs, HSE06 gave only about 12% of that inferred from measurements, and the meta-GGAs about 5%. For 11 isovalent dopants in tetrahedral hosts and In₂O₃, HSE06's change of gap, with the lattice free, always had the measured sign, and a median error of 0.02 eV, or 18% (15 to 34% in the meta-GGAs). It missed our check on the differences between one host's dopants. The array's shape matters. For 147 dopants in two shapes of cell, scaled to one concentration, r²SCAN's change of gap differed by a median of 0.012 eV (28% of it), and for one in ten by over 0.04 eV, or more than its own size. The edges are the host's own, at Γ and at M, and each is the mean of any states that the dopant splits, at one k-point of the cell. Its own states, a split-off one or another valley may lie further into the gap."], "members": [{"member": "3.12% of the In sites (3.4×10²⁰ cm⁻³)", "note": "It lowers its site's symmetry to the point group m. Another site or form lies close, and the other methods might prefer it. In r²SCAN, TASK and LAK it has a moment. In LAK a band edge isn't well defined. In r²SCAN and TASK other states lie between the host's edges, so the cell's own gap is narrower. In TASK the conduction edge is another state than in the other methods.", "r²SCAN": 0.022, "TASK": -0.012}, {"member": "6.25% of the In sites (6.8×10²⁰ cm⁻³)", "note": "It lowers its site's symmetry to the point group m. Another site or form lies close, and the other methods might prefer it. In r²SCAN, TASK and LAK it has a moment. In TASK a band edge isn't well defined. In r²SCAN and LAK other states lie between the host's edges, so the cell's own gap is narrower. In TASK the conduction edge is another state than in the other methods.", "r²SCAN": 0.053, "LAK": 0.017}, {"member": "12.5% of the In sites (1.4×10²¹ cm⁻³)", "note": "It lowers its site's symmetry to the point group m. Another site or form lies close, and the other methods might prefer it. In HSE06, r²SCAN, TASK and LAK it has a moment. In HSE06, r²SCAN, TASK and LAK a band edge isn't well defined. In TASK the conduction edge is another state than in the other methods."}]}, {"quantity": "the change in the gap once the lattice is free, in eV", "methods_and_checks": ["Plane-wave PAW calculations in VASP 6.6.1 (our patched build) of ordered supercells with the undoped lattice, on r²SCAN's structures (with rVV10 in a layered host), with no spin–orbit coupling. Our own script unfolds their bands onto the host's. None of these functionals has the carriers' dynamical screening, which narrows a real doped crystal's gap, and only the hybrid has part of their exchange. The gap's narrowing by carriers missed our check: for Si in β-Ga₂O₃ and Zn in GaAs, HSE06 gave only about 12% of that inferred from measurements, and the meta-GGAs about 5%. For 11 isovalent dopants in tetrahedral hosts and In₂O₃, HSE06's change of gap, with the lattice free, always had the measured sign, and a median error of 0.02 eV, or 18% (15 to 34% in the meta-GGAs). It missed our check on the differences between one host's dopants. The array's shape matters. For 147 dopants in two shapes of cell, scaled to one concentration, r²SCAN's change of gap differed by a median of 0.012 eV (28% of it), and for one in ten by over 0.04 eV, or more than its own size. The edges are the host's own, at Γ and at M, and each is the mean of any states that the dopant splits, at one k-point of the cell. Its own states, a split-off one or another valley may lie further into the gap. To that is added the undoped host's change of gap, in r²SCAN, under the strain that would free the doped cell."], "members": [{"member": "3.12% of the In sites (3.4×10²⁰ cm⁻³)", "note": "It lowers its site's symmetry to the point group m. Another site or form lies close, and the other methods might prefer it. In r²SCAN, TASK and LAK it has a moment. In LAK a band edge isn't well defined. In r²SCAN and TASK other states lie between the host's edges, so the cell's own gap is narrower. In TASK the conduction edge is another state than in the other methods.", "r²SCAN": 0.008}, {"member": "6.25% of the In sites (6.8×10²⁰ cm⁻³)", "note": "It lowers its site's symmetry to the point group m. Another site or form lies close, and the other methods might prefer it. In r²SCAN, TASK and LAK it has a moment. In TASK a band edge isn't well defined. In r²SCAN and LAK other states lie between the host's edges, so the cell's own gap is narrower. In TASK the conduction edge is another state than in the other methods.", "r²SCAN": 0.026, "LAK": -0.01}, {"member": "12.5% of the In sites (1.4×10²¹ cm⁻³)", "note": "It lowers its site's symmetry to the point group m. Another site or form lies close, and the other methods might prefer it. In HSE06, r²SCAN, TASK and LAK it has a moment. In HSE06, r²SCAN, TASK and LAK a band edge isn't well defined. In TASK the conduction edge is another state than in the other methods."}]}, {"quantity": "the lattice's mean linear strain over the dopants' density, in Å³", "methods_and_checks": ["r²SCAN in VASP 6.6.1 (our patched build): the stress of an ordered supercell, relaxed at the undoped lattice, over the host's stiffness. Against measured lattices, for 17 dopants in Si, Ge, diamond, GaAs, GaSb and two oxides, the median error in the strain over the dopants' density was 0.25 Å³, or 9%, with every sign right, which passed our check. In those oxides, Nb's in SrTiO₃ was 1% too large, and Sn's in In₂O₃ 37% too small. It has no layered host."], "members": [{"member": "3.12% of the In sites (3.4×10²⁰ cm⁻³)", "note": "It lowers its site's symmetry to the point group m. Another site or form lies close, and the other methods might prefer it. In r²SCAN, TASK and LAK it has a moment. In LAK a band edge isn't well defined. In r²SCAN and TASK other states lie between the host's edges, so the cell's own gap is narrower. In TASK the conduction edge is another state than in the other methods.", "r²SCAN": -9.07}, {"member": "6.25% of the In sites (6.8×10²⁰ cm⁻³)", "note": "It lowers its site's symmetry to the point group m. Another site or form lies close, and the other methods might prefer it. In r²SCAN, TASK and LAK it has a moment. In TASK a band edge isn't well defined. In r²SCAN and LAK other states lie between the host's edges, so the cell's own gap is narrower. In TASK the conduction edge is another state than in the other methods.", "r²SCAN": -9.51}, {"member": "12.5% of the In sites (1.4×10²¹ cm⁻³)", "note": "It lowers its site's symmetry to the point group m. Another site or form lies close, and the other methods might prefer it. In HSE06, r²SCAN, TASK and LAK it has a moment. In HSE06, r²SCAN, TASK and LAK a band edge isn't well defined. In TASK the conduction edge is another state than in the other methods.", "r²SCAN": -9.16}]}]}